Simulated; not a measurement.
{"formula": "AuInTe2", "space_group": "I-42m", "property": "quasiparticle band gap", "method": {"name": "G₀W₀ from r²SCAN, without phonons or spin–orbit coupling, but for the values that name the coupling", "program": "dft", "known_error": "In our tests on 16 compounds of silver, whose filled d levels lie near the valence top, G₀W₀ from r²SCAN was 0.2 eV narrower than the measured gap on average."}, "notes": ["For the gap with spin–orbit coupling, each band edge is moved as the coupling moves it in r²SCAN.", "The DFT code gives the quasiparticle levels, and our own scripts extrapolate them in plane waves and k-points and interpolate them onto a denser mesh of k-points.", "Coordinates of k are in the reciprocal axes of the conventional cell."], "structure": {"cell": {"a": 6.231, "c": 13.747}, "sites": [["Au", "4e", 0, 0, 0.1033], ["In", "4d", 0, 0.5, 0.25], ["Te", "8i", 0.2084, 0.2084, 0.3784]], "relaxed_in": "r²SCAN+rVV10", "starting_structure": "a calculated one from the Open Quantum Materials Database"}, "values": {"band_gap_eV": 1.97, "gap_type": "indirect", "valence_top_at": "near k = (0.25, 0.25, 0)", "conduction_bottom_at": "Γ", "least_direct_gap_eV": 2.05, "least_direct_gap_at": "Γ", "numerical_error_eV": 0.06, "quasiparticle_weight_at_valence_top": 0.77, "quasiparticle_weight_at_conduction_bottom": 0.79, "gap_between_the_same_states_in_r²SCAN_eV": 1.41, "gap_between_the_same_states_with_bare_exchange_eV": 6.5, "band_gap_with_spin_orbit_eV": 1.92, "gap_type_with_spin_orbit": "direct, or nearly so", "valence_top_with_spin_orbit_at": "Γ", "least_direct_gap_with_spin_orbit_eV": 1.92}, "ground_state": {"method": "r²SCAN+rVV10", "program": "dft", "energy_above_hull_meV_per_atom": 8, "band_gap_eV": 1.39, "band_gap_with_spin_orbit_eV": 1.33, "magnetic_order": "none"}, "notes_on_the_results": {"notes": ["G₀W₀ starts from r²SCAN without rVV10, whose gap on this structure is 1.41 eV.", "On 64 k-points, with the screening and the empty bands cut off at 100 eV, G₀W₀'s gap is an unconverged 1.90 eV. Extrapolating the mesh, from 32 and 64 points, changes that by 0.00 eV. Extrapolating the basis, by runs with harder PAW files and cutoffs of up to 260 eV on a coarser mesh, and by a remainder that is fitted to higher cutoffs in small cells, changes it by +0.07 eV. The numerical error is about ±0.06 eV, mostly from the basis."]}, "run_times": {"this_property": ["G₀W₀@r²SCAN quasiparticle energies with their ground state, 3 runs (8 atoms): from 19 s (32 k-points, 670 bands, 100 eV screening cutoff) to 43 s (4×4×4 k-mesh, 670 bands, 100 eV screening cutoff) on 16 vCPUs (AMD EPYC), summing to 1.7 min.", "G₀W₀@r²SCAN quasiparticle energies with their ground state, 3 runs (8 atoms, 4 k-points): from 14 s (670 bands, 100 eV screening cutoff) to 54 s (1,356 bands, 165 eV screening cutoff) on 4 vCPUs (AMD EPYC), summing to 95 s.", "r²SCAN+rVV10 single point with band energies, 2 runs (8 atoms, 32 k-points): 7 s (bands at 8 k-points) and 8 s (bands at 3 k-points) on 4 vCPUs (AMD EPYC).", "r²SCAN single point, 2 runs (8 atoms): 8 s (32 k-points) and 14 s (147 k-points) on 4 vCPUs (AMD EPYC).", "r²SCAN single point with band energies, 2 runs (8 atoms, 32 k-points): 12 s (bands at 10 k-points) and 18 s (bands at 40 k-points) on 4 vCPUs (AMD EPYC).", "r²SCAN+SOC single point with band energies (8 atoms, 32 k-points, with a search for the band edges over many further k-points): 18 s on 16 vCPUs (AMD EPYC).", "r²SCAN single point with band energies (8 atoms, 32 k-points, bands at 2 k-points): 6 s on 4 vCPUs (AMD EPYC).", "Together these used 44 vCPU-minutes."]}}